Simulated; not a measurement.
{"step": "cyclo[C(CHCH3)CHCHCHCH]* → cyclo[C(CHCH2)CHCHCHCH]* + H*", "face": "Mo(110)", "about": "Part of a network of reactions for the thermal atomic layer deposition of Mo on itself. The slab was cut from the crystal at rev-vdW-DF2's lattice (a = 3.149 Å), and is 6.7 Å thick, with its lowest 50% of atoms held. In rev-vdW-DF2's tests of this slab with Cl, CO and an adatom, a finer k-mesh than the energies' moved an energy of adsorption by up to 0.03 eV (1.5%), a wider cell (where the site was the same) by 0.02 eV (0.8%), and more held layers by 0.02 eV (0.9%), where the percentages are of those energies' mean size. ", "method": "Plane-wave PAW DFT in our DFT code. rev-vdW-DF2 made the structures and vibrations, from starts that learned potentials proposed, and r²SCAN+rVV10, optB88-vdW and RPBE are single points on those structures. optB88-vdW is close kin to rev-vdW-DF2, so their agreement shows little, and RPBE has no dispersion, so it binds large fragments too weakly. A star marks what is adsorbed. Each fragment is alone in its cell on a clean face, where a film that grows is crowded and rough. Energies are electronic, with no zero-point energy unless they say so. The slab is Mo64, with its lowest 32 atoms held, in a cell of 1.12 nm² by 22.5 Å, with a dipole correction. Its k-mesh is 2×2 shifted for structures and 3×3 for energies, which are extrapolated from a Gaussian smearing of 0.2 eV. Each energy had a search for lower electronic states. rev-vdW-DF2's also tested for a magnet, and the other methods have spin only where it found one. Wavenumbers are with the slab held still, so by the reduced mass the stretch of a bond to one of its atoms is too low, by up to about half where that atom is much the lighter. Reactants and products are each at their lowest found, and apart, from runs that aren't among those timed here. Free molecules and solids were relaxed in rev-vdW-DF2 too, in cells and meshes of their own, and each method has one cutoff for them and the slab. Atoms count as bonded within 1.22 times the sum of their covalent radii plus 0.1 Å, and hollows of different stacking aren't told apart.", "search": "The learned potential PET-MAD began 18 scans and 40 guesses with the bonds half made, and refined the lowest, which it also tried at 24 other places. Another learned potential climbed from 32 copies of the lowest tops. DFT tried 3 of the lowest paths, and a lower one may exist. Moves between sites and conformers are taken to be faster than the step. One calculator jumped between all these structures, which is the likely cause of any warning on its trajectory's energy.", "known_errors": ["Against 15 barriers of small molecules on Ru, Rh, Ir and NiAl, derived from measurements (three are those of functionals that match molecular beams, one of them RPBE), the mean absolute error was 0.41 eV (46% of the mean size) in rev-vdW-DF2, 0.50 (55%) in r²SCAN+rVV10, 0.35 (39%) in optB88-vdW and 0.16 (18%) in RPBE. On average rev-vdW-DF2 put the 7 from the gas 0.56 eV (77%) too low, the 5 splittings on the surface 0.29 eV (31%) too low and the 3 recombinations 0.28 eV (22%) too high. In rev-vdW-DF2, 29 differences between them of over 0.2 eV (0.87 on average) were 58% off, and 86% had the right sign. So rev-vdW-DF2 missed our pass mark (0.2 eV and 25%, with differences under 50% off and 85% right in sign). RPBE met it. Trends between faces are barely tested. No measured case had a halogen, a precursor or a large ligand, or was on Mo or a silicide.", "A random 162 steps were searched again on PET-MAD alone, about three times as hard and from another seed. In rev-vdW-DF2 its top was over 0.1 eV lower (about 14% of a typical barrier) in 24, and that much higher in 11. Only 10 of the lower ones were converged saddles that lead to the products, and those were at most 0.5 eV lower.", "As a test of the program alone, VASP made r²SCAN+rVV10 single points on the same structures for 1099 steps of smaller fragments without spin. Its barriers differed from our DFT code's by a mean 0.004 eV (0.6% of their mean size), and by at most 0.03."], "outcome": "The top is a saddle that was converged on DFT's forces, with a negative curvature along its mode. DFT relaxations from its two sides gave the structures before and after it. Those could stop at 0.05 eV/Å, so either may be a shelf and no true minimum.", "top_above_the_reactants_eV": {"rev-vdW-DF2": 0.33, "r²SCAN+rVV10": 0.3, "optB88-vdW": 0.41, "RPBE": 0.39, "range": "0.11 eV, 31% of their mean size (0.11 eV without RPBE)"}, "top_above_the_free_molecule_eV": {"rev-vdW-DF2": -3.38, "r²SCAN+rVV10": -3.82, "optB88-vdW": -3.09, "RPBE": -1.42, "range": "2.40 eV, 82% of their mean size (0.73 eV without RPBE)", "signs": "agree"}, "reaction_energy_eV": {"rev-vdW-DF2": -0.79, "r²SCAN+rVV10": -0.88, "optB88-vdW": -0.74, "RPBE": -0.67, "range": "0.21 eV, 27% of their mean size (0.14 eV without RPBE)", "signs": "agree"}, "rates": {"about": "By transition-state theory, at kT/h over the highest in free energy of the top and the two sides, with no tunnelling, diffusion or count of equivalent paths. Where two fragments meet, a constant is per site, and is to be multiplied by both coverages. The adsorbate's atoms vibrate harmonically on a rigid slab, with imaginary modes and those under 50 cm⁻¹ raised to that, which understates the entropy of what is loosely bound.", "°C": [200, 300, 400], "forward": {"rev-vdW-DF2_zero_point_change_to_the_top_eV": -0.15, "rev-vdW-DF2_prefactor_over_the_top_at_300_°C_per_s": "4.2e+12", "log10_rate_constant_per_s": {"rev-vdW-DF2": [10.6, 11.0, 11.3], "r²SCAN+rVV10": [10.9, 11.2, 11.5], "optB88-vdW": [9.8, 10.3, 10.7], "RPBE": [10.0, 10.5, 10.9], "range": [1.1, 0.9, 0.8], "range_without_RPBE": [1.1, 0.9, 0.8]}}, "backward": {"rev-vdW-DF2_zero_point_change_to_the_top_eV": -0.01, "rev-vdW-DF2_prefactor_over_the_top_at_300_°C_per_s": "2.6e+13", "log10_rate_constant_per_s": {"rev-vdW-DF2": [1.6, 3.7, 5.2], "r²SCAN+rVV10": [0.9, 3.2, 4.8], "optB88-vdW": [1.3, 3.5, 5.0], "RPBE": [2.3, 4.3, 5.7], "range": [1.4, 1.1, 0.9], "range_without_RPBE": [0.7, 0.5, 0.4]}}, "from_the_gas": {"about": "Of an ideal gas that is trapped at every collision, and then either leaves or takes this step, on 15 sites a nm².", "collisions_per_site_and_s_at_10_Pa": [8400.0, 7600.0, 7100.0], "log10_chance_per_collision": {"rev-vdW-DF2": [0.0, 0.0, 0.0], "r²SCAN+rVV10": [0.0, 0.0, 0.0], "optB88-vdW": [0.0, 0.0, 0.0], "RPBE": [0.0, 0.0, 0.0], "range": [0.0, 0.0, 0.0], "range_without_RPBE": [0.0, 0.0, 0.0]}}}, "in_rev-vdW-DF2": {"apart": {"cyclo[C(CHCH3)CHCHCHCH]*": "C to 2 Mo (×4); C to 1 Mo (×2)", "cyclo[C(CHCH2)CHCHCHCH]*": "C to 3 Mo; C to 1 Mo (×4); C to 2 Mo (×2)", "H*": "H to 3 Mo"}, "along_the_path": {"before": {"eV_against_the_top_on_the_structures_mesh": -0.19, "parting_C1–H3_Å": 1.16, "bonded": "C to 1 Mo (×4); H to 1 Mo; C to 2 Mo (×3)"}, "top": {"eV_against_the_top_on_the_structures_mesh": 0.0, "parting_C1–H3_Å": 1.51, "bonded": "C to 1 Mo (×4); H to 1 Mo; C to 2 Mo (×3)"}, "after": {"eV_against_the_top_on_the_structures_mesh": -0.44, "parting_C1–H3_Å": 2.35, "bonded": "C to 1 Mo (×3); H to 3 Mo; C to 2 Mo (×3); C to 3 Mo"}}, "at_the_top": {"bonds_to_the_slab_Å": {"C1–Mo(s)": [2.38], "H3–Mo(s)": [1.83], "C5–Mo(s)": [2.42, 2.61], "C7–Mo(s)": [2.16], "C8–Mo(s)": [2.48], "C10–Mo(s)": [2.17], "C12–Mo(s)": [2.36, 2.48], "C14–Mo(s)": [2.42, 2.6]}, "own_bonds_Å": {"C1–C5": 1.46, "C5–C7": 1.46, "C7–C8": 1.44, "C8–C10": 1.47, "C10–C12": 1.48, "C7–C14": 1.47, "C12–C14": 1.51}, "bader_charge_e": -1.39, "bader_charges_e": {"C1": -0.12, "C5": -0.2, "C7": -0.14, "C8": -0.21, "C10": -0.21, "C12": -0.28, "C14": -0.29}, "work_function_eV": {"clean": 4.84, "with_it": 3.97}, "d_band_centre_of_the_bonded_atoms_when_clean_eV": -0.21, "largest_move_of_a_slab_atom_Å": 0.19, "wavenumbers_cm-1": "934i 87 130 140 234 258 271 286 307 408 430 509 535 586 619 677 703 737 796 848 857 873 881 900 936 998 1037 1066 1094 1131 1158 1205 1246 1264 1298 1380 1406 1666 2896 2902 2951 2999 3017 3069 3073", "structure_Å": "C1 0.00 0.00 2.47; H2 -0.75 -0.56 3.05; H3 -1.03 0.47 1.47; H4 0.18 1.00 2.88; C5 1.18 -0.78 2.11; H6 1.11 -1.85 2.37; C7 2.54 -0.26 2.19; C8 3.70 -1.12 2.14; H9 3.65 -2.18 2.45; C10 4.92 -0.32 2.28; H11 5.71 -0.60 2.98; C12 4.51 1.09 2.07; H13 5.04 1.87 2.65; C14 3.01 1.12 1.96; H15 2.43 1.97 2.38; Mo(s) -0.05 -0.25 0.10; Mo(s) 2.68 -0.30 0.03; Mo(s) 5.46 -0.20 0.18; Mo(s) 4.51 2.29 0.05; Mo(s) 1.80 2.34 0.01"}}, "notes": ["No barrier was sought between the gas and its adsorbed state."], "run_times": ["a search for a fragment's poses with the learned potential PET-MAD (79 atoms): 417 s on 16 vCPUs (AMD EPYC).", "a search for a step's saddles with the learned potential PET-MAD (79 atoms): 343 s on 16 vCPUs (AMD EPYC).", "rev-vdW-DF2 search for a saddle and its ends in our DFT code, with the learned potential PET-MAD choosing the steps (79 atoms): 876 s on 16 vCPUs (AMD EPYC).", "rev-vdW-DF2 relaxation of a slab in our DFT code (64 atoms): 29 s on 16 vCPUs (AMD EPYC).", "rev-vdW-DF2 single point on a slab in our DFT code, with a search for lower electronic states, 3 runs (64 to 79 atoms): 19 to 294 s each on 16 vCPUs (AMD EPYC).", "r²SCAN+rVV10 single point on a slab in our DFT code, with a search for lower electronic states, 2 runs (64 to 79 atoms): 123 to 182 s each on 16 vCPUs (AMD EPYC).", "optB88-vdW single point on a slab in our DFT code, with a search for lower electronic states, 2 runs (64 to 79 atoms): 37 to 46 s each on 16 vCPUs (AMD EPYC).", "RPBE single point on a slab in our DFT code, with a search for lower electronic states, 2 runs (64 to 79 atoms): 32 to 38 s each on 16 vCPUs (AMD EPYC).", "searches for saddles and their ends with a learned potential, and not DFT (79 atoms): 14 s on one shared H100.", "rev-vdW-DF2 force constants of an adsorbate by finite differences in our DFT code, 3 runs (79 atoms): 347 to 653 s each on 16 vCPUs (AMD EPYC, Intel Xeon)."]}